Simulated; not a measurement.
{"series": "Guests as interstitials at the coincidence interface of tetragonal MoSi2(110) with Ti-terminated TiN(111)", "what_changes": "the guest", "about": "These values are gathered from the members' own records, and the series may have further members that aren't given here. A pair of members is compared in the methods that have both. The methods disagree on it if two put it in opposite orders, each by more than any stated margin, and it's otherwise too close to tell if one is within that margin. Signs are counted likewise. A percentage is null where the mean size is within the margin. Agreement between methods doesn't show that they're right.", "quantities": [{"quantity": "segregation energy, in eV: the guest's lowest form at the interface less its lowest in the bulk, so negative where it's bound", "methods_and_checks": ["r²SCAN relaxations, from a learned potential's search, with the other methods as single points on those structures, scaled to their own lattices. They're at 0 K, with one guest in a small periodic cell. A guest is kept to its named sort of site, in the bulk too, though it may prefer another. In our tests on 6 cases at interfaces, twice the area moved the lowest segregation energy by 0.04 eV on average (8% of the mean size, and at most 0.11 eV), and the change in the work of separation by 0.07 eV on average (8% of the mean size, and at most 0.18 eV). Harder searches on other potentials found a form over 0.05 eV lower, in the bulk or at the interface, in none of 20 random cases, and on the faces in 4 of 20. None of those tests had a compound wire or SiO2. An added guest in a conducting compound has many forms. The perfect crystal's energy, from which a segregation energy counts, is corrected to a cell of 432 sites, by a method's own change there, or else by that of r²SCAN (or RPBE, for RPBE+D4). In MoSi2 and WSi2 a defect's energy can converge slowly with the cell's size. So a weak binding's sign may differ at a lower coverage. Too few measurements could be compared to pass or fail our segregation energies at interfaces. Against the only one, a loosely measured enthalpy at Al's interface with Al₂O₃, r²SCAN bound the guest too weakly, by 57% of the measured size."], "members": [{"member": "H as an interstitial", "r²SCAN": -1.34, "PBEsol": -1.26, "RPBE": -1.23}, {"member": "B as an interstitial", "r²SCAN": -1.53, "PBEsol": -1.48, "RPBE": -1.48}, {"member": "C as an interstitial", "r²SCAN": -3.68, "PBEsol": -3.47, "RPBE": -3.31}, {"member": "N as an interstitial", "r²SCAN": -3.82, "PBEsol": -3.49, "RPBE": -3.34}, {"member": "O as an interstitial", "r²SCAN": -3.87, "PBEsol": -3.58, "RPBE": -3.44}, {"member": "F as an interstitial", "r²SCAN": -4.12, "PBEsol": -4.05, "RPBE": -3.77}], "agreement": {"margin": 0.05, "all methods": {"on_each_member's_sign": {"agree": 6, "disagree": 0}, "on_each_pair's_order": {"agree": 13, "disagree": 0, "too_close_to_tell": 2}}, "PBEsol against r²SCAN": {"on_each_member's_sign": {"agree": 6, "disagree": 0}, "on_each_pair's_order": {"agree": 13, "disagree": 0, "too_close_to_tell": 2}, "mean_difference": 0.172, "mean_absolute_difference_as_percent_of_the_mean_size": 5.6, "mean_absolute_difference_in_changes_between_members_as_percent_of_their_mean_size": 10.4}, "RPBE against r²SCAN": {"on_each_member's_sign": {"agree": 6, "disagree": 0}, "on_each_pair's_order": {"agree": 13, "disagree": 0, "too_close_to_tell": 2}, "mean_difference": 0.298, "mean_absolute_difference_as_percent_of_the_mean_size": 9.7, "mean_absolute_difference_in_changes_between_members_as_percent_of_their_mean_size": 14.9}}}, {"quantity": "change in the ideal work of separation, in eV for each guest, when the interface is parted into two free faces, with the guest on the face of the wire", "methods_and_checks": ["r²SCAN relaxations, from a learned potential's search, with the other methods as single points on those structures, scaled to their own lattices. They're at 0 K, with one guest in a small periodic cell. A guest is kept to its named sort of site, in the bulk too, though it may prefer another. In our tests on 6 cases at interfaces, twice the area moved the lowest segregation energy by 0.04 eV on average (8% of the mean size, and at most 0.11 eV), and the change in the work of separation by 0.07 eV on average (8% of the mean size, and at most 0.18 eV). Harder searches on other potentials found a form over 0.05 eV lower, in the bulk or at the interface, in none of 20 random cases, and on the faces in 4 of 20. None of those tests had a compound wire or SiO2. An added guest in a conducting compound has many forms. This sort missed its lab check, of the sign of a guest's effect on adhesion. With the guest in the lowest form that counted on either face, r²SCAN (in some cases r²SCAN+rVV10) had the right sign in 12 of 13 cases where it lowers a measured adhesion, and in 6 of 11 where it raises one (3 of 11 before we found values on oxides' faces unsound, and stopped counting them). With the guest kept on the wire's face those were 9 of 13 and 9 of 11. Most of the measurements are loose, and a bare face can be far more reactive than a real one."], "members": [{"member": "H as an interstitial", "note": "In r²SCAN, PBEsol and RPBE, on the faces, the cell without the guest is magnetic, and the guest can change its moments. The clean MoSi2 parts more easily within itself, so this isn't where the joint would break, and its own atoms may also gain by staying on the other face.", "r²SCAN": -0.19, "PBEsol": -0.12, "RPBE": -0.21}, {"member": "B as an interstitial", "note": "In r²SCAN, PBEsol and RPBE, on the faces, the cell without the guest is magnetic, and the guest can change its moments. The clean MoSi2 parts more easily within itself, so this isn't where the joint would break, and its own atoms may also gain by staying on the other face.", "r²SCAN": 0.01, "PBEsol": 0.15, "RPBE": 0.0}, {"member": "C as an interstitial", "note": "In r²SCAN, PBEsol and RPBE, on the faces, the cell without the guest is magnetic, and the guest can change its moments. The clean MoSi2 parts more easily within itself, so this isn't where the joint would break, and its own atoms may also gain by staying on the other face.", "r²SCAN": -0.54, "PBEsol": -0.34, "RPBE": -0.56}, {"member": "N as an interstitial", "note": "In r²SCAN, PBEsol and RPBE, on the faces, the cell without the guest is magnetic, and the guest can change its moments. The clean MoSi2 parts more easily within itself, so this isn't where the joint would break, and its own atoms may also gain by staying on the other face.", "r²SCAN": -0.86, "PBEsol": -0.67, "RPBE": -0.84}, {"member": "O as an interstitial", "note": "In r²SCAN, PBEsol and RPBE, on the faces, the cell without the guest is magnetic, and the guest can change its moments. The clean MoSi2 parts more easily within itself, so this isn't where the joint would break, and its own atoms may also gain by staying on the other face.", "r²SCAN": -0.82, "PBEsol": -0.81, "RPBE": -1.01}, {"member": "F as an interstitial", "note": "In r²SCAN, PBEsol and RPBE, on the faces, the cell without the guest is magnetic, and the guest can change its moments. The clean MoSi2 parts more easily within itself, so this isn't where the joint would break, and its own atoms may also gain by staying on the other face.", "r²SCAN": -2.09, "PBEsol": -2.16, "RPBE": -2.49}], "agreement": {"margin": 0.05, "all methods": {"on_each_member's_sign": {"agree": 5, "disagree": 0, "too_close_to_tell": 1}, "on_each_pair's_order": {"agree": 14, "disagree": 0, "too_close_to_tell": 1}}, "PBEsol against r²SCAN": {"on_each_member's_sign": {"agree": 5, "disagree": 0, "too_close_to_tell": 1}, "on_each_pair's_order": {"agree": 14, "disagree": 0, "too_close_to_tell": 1}, "mean_difference": 0.09, "mean_absolute_difference_as_percent_of_the_mean_size": 15.1, "mean_absolute_difference_in_changes_between_members_as_percent_of_their_mean_size": 15.3}, "RPBE against r²SCAN": {"on_each_member's_sign": {"agree": 5, "disagree": 0, "too_close_to_tell": 1}, "on_each_pair's_order": {"agree": 14, "disagree": 0, "too_close_to_tell": 1}, "mean_difference": -0.103, "mean_absolute_difference_as_percent_of_the_mean_size": 14.6, "mean_absolute_difference_in_changes_between_members_as_percent_of_their_mean_size": 20.6}}}, {"quantity": "change in the ideal work of separation, in eV for each guest, when the interface is parted into two free faces, with the guest on the face of the other material", "methods_and_checks": ["r²SCAN relaxations, from a learned potential's search, with the other methods as single points on those structures, scaled to their own lattices. They're at 0 K, with one guest in a small periodic cell. A guest is kept to its named sort of site, in the bulk too, though it may prefer another. In our tests on 6 cases at interfaces, twice the area moved the lowest segregation energy by 0.04 eV on average (8% of the mean size, and at most 0.11 eV), and the change in the work of separation by 0.07 eV on average (8% of the mean size, and at most 0.18 eV). Harder searches on other potentials found a form over 0.05 eV lower, in the bulk or at the interface, in none of 20 random cases, and on the faces in 4 of 20. None of those tests had a compound wire or SiO2. An added guest in a conducting compound has many forms. This sort missed its lab check, of the sign of a guest's effect on adhesion. With the guest in the lowest form that counted on either face, r²SCAN (in some cases r²SCAN+rVV10) had the right sign in 12 of 13 cases where it lowers a measured adhesion, and in 6 of 11 where it raises one (3 of 11 before we found values on oxides' faces unsound, and stopped counting them). With the guest kept on the wire's face those were 9 of 13 and 9 of 11. Most of the measurements are loose, and a bare face can be far more reactive than a real one."], "members": [{"member": "H as an interstitial", "note": "In r²SCAN, PBEsol and RPBE, on the faces, the cell without the guest is magnetic, and the guest can change its moments. The clean MoSi2 parts more easily within itself, so this isn't where the joint would break, and its own atoms may also gain by staying on the other face.", "r²SCAN": -1.23, "PBEsol": -1.14, "RPBE": -1.2}, {"member": "B as an interstitial", "note": "In r²SCAN, PBEsol and RPBE, on the faces, the cell without the guest is magnetic, and the guest can change its moments. The clean MoSi2 parts more easily within itself, so this isn't where the joint would break, and its own atoms may also gain by staying on the other face.", "r²SCAN": 0.22, "PBEsol": 0.31, "RPBE": 0.19}, {"member": "C as an interstitial", "note": "In r²SCAN, PBEsol and RPBE, on the faces, the cell without the guest is magnetic, and the guest can change its moments. The clean MoSi2 parts more easily within itself, so this isn't where the joint would break, and its own atoms may also gain by staying on the other face.", "r²SCAN": -0.76, "PBEsol": -0.61, "RPBE": -0.87}, {"member": "N as an interstitial", "note": "In r²SCAN, PBEsol and RPBE, on the faces, the cell without the guest is magnetic, and the guest can change its moments. The clean MoSi2 parts more easily within itself, so this isn't where the joint would break, and its own atoms may also gain by staying on the other face.", "r²SCAN": -1.98, "PBEsol": -1.84, "RPBE": -2.06}, {"member": "O as an interstitial", "note": "In r²SCAN, PBEsol and RPBE, on the faces, the cell without the guest is magnetic, and the guest can change its moments. The clean MoSi2 parts more easily within itself, so this isn't where the joint would break, and its own atoms may also gain by staying on the other face.", "r²SCAN": -2.95, "PBEsol": -2.85, "RPBE": -3.02}, {"member": "F as an interstitial", "note": "In r²SCAN, PBEsol and RPBE, on the faces, the cell without the guest is magnetic, and the guest can change its moments. The clean MoSi2 parts more easily within itself, so this isn't where the joint would break, and its own atoms may also gain by staying on the other face.", "r²SCAN": -3.73, "PBEsol": -3.75, "RPBE": -3.91}], "agreement": {"margin": 0.05, "all methods": {"on_each_member's_sign": {"agree": 6, "disagree": 0}, "on_each_pair's_order": {"agree": 15, "disagree": 0}}, "PBEsol against r²SCAN": {"on_each_member's_sign": {"agree": 6, "disagree": 0}, "on_each_pair's_order": {"agree": 15, "disagree": 0}, "mean_difference": 0.0917, "mean_absolute_difference_as_percent_of_the_mean_size": 5.4, "mean_absolute_difference_in_changes_between_members_as_percent_of_their_mean_size": 3.7}, "RPBE against r²SCAN": {"on_each_member's_sign": {"agree": 6, "disagree": 0}, "on_each_pair's_order": {"agree": 15, "disagree": 0}, "mean_difference": -0.0733, "mean_absolute_difference_as_percent_of_the_mean_size": 4.6, "mean_absolute_difference_in_changes_between_members_as_percent_of_their_mean_size": 4.8}}}]}